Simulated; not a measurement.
{"formula": "CaCu2Al3", "space_group": "P6/mmm", "property": "orbital make-up of the electronic states", "method": {"name": "r²SCAN, with Löwdin's projections of the states", "program": "our DFT code", "known_error": "In our tests on 61 crystals, our DFT code and VASP agreed within 0.05 eV on a centre and 1 point on a share nine times in ten, but another choice of orbitals often changes a share by 10 to 60% of itself, and typically moves a centre by 0.1 eV, or by 0.3 for an early metal's d and 0.7 for a metal's p."}, "notes": ["Our DFT code projects the states on free atoms' orbitals, made orthogonal by Löwdin's method, and our own script averages over energy, so counts and shares are approximate.", "A shell's centre is the mean energy of the middle 80% of its filled states, over all its element's atoms, and its marks are the means around their 10% and 90% points. Its count includes its share of the bonds, so a formally empty shell has one too.", "Energies are from the Fermi level, and states are counted down to −12 eV, or −17 for Al 3p. A shell may have gaps between its marks, so its centre is a mean and needn't be a level. Weight in a distant band can pull a mark far out, and the centre too.", "Densities of states are of both spins, and are converged to about 5%, except beside narrow peaks and in dips. Those at the Fermi level are averaged over about 0.1 eV, so beside a steep edge they take in its tail.", "The rest of the states lies in shells that aren't named, such as most elements' outer s, or in no orbital, as between the atoms. Most metals' empty p shells aren't projected on, so their neighbours' counts and shares take in part of that weight.", "The empty d shell of Ca is projected on for the shares, and not for the counts.", "The d shell of Ca is wide enough to take in part of the neighbours' states, so its weight at the Fermi level can be too high."], "values": {"filled_shells": {"Cu 3d": {"electrons_per_atom": 9.7, "centre_eV": -3.65, "lower_mark_eV": -4.4, "upper_mark_eV": -2.7}, "Al 3p": {"electrons_per_atom": 2.7, "centre_eV": -3.21, "lower_mark_eV": -7.3, "upper_mark_eV": -0.6}}, "states_at_the_fermi_level_per_eV_per_atom": 0.25, "mean_states_per_eV_per_atom_in_ranges_from_the_fermi_level": {"−1.5 to 0 eV": 0.4, "−0.3 to 0 eV": 0.28, "0 to 0.3 eV": 0.22, "0 to 1.5 eV": 0.28}, "shares_at_the_fermi_level_percent": {"Al 3p": 55, "Ca 3d": 19, "Cu 3d": 9, "the rest": 17}, "states_at_the_fermi_level_per_eV_per_atom_of_its_element": {"Ca 3d": 0.29, "Cu 3d": 0.069, "Al 3p": 0.27}}, "structure": {"cell": {"a": 5.384, "c": 4.047}, "sites": [["Ca", "1a", 0, 0, 0], ["Cu", "2c", "1/3", "2/3", 0], ["Al", "3g", 0.5, 0, 0.5]], "relaxed_in": "r²SCAN", "starting_structure": "a calculated one from the Alexandria database"}, "ground_state": {"method": "r²SCAN", "program": "our DFT code", "energy_above_hull_meV_per_atom": 0, "magnetic_order": "none"}, "notes_on_the_results": {"notes": ["Within 1.5 eV of the Fermi level the density of states, per eV and atom and averaged over about 0.1 eV, is highest (0.54) at −0.90 eV. Within 1.5 eV of the Fermi level it is lowest (0.18) at +0.40 eV."]}, "run_times": {"this_property": ["Our DFT code, r²SCAN single point with density of states, 2 runs (6 atoms, 576 k-points, 3,136-point k-mesh for the density of states): 18 s each on 4 vCPUs (AMD EPYC).", "Of these, the runs added for the analysis of the shells (methods run: r²SCAN) used 72 vCPU-seconds.", "Of these, the runs added for the analysis of the Fermi level (methods run: r²SCAN) used 72 vCPU-seconds.", "A calculation may also rest on runs that weren't added for it."]}}